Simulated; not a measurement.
{"series": "Responses to fields and strains: Wurtzites with 16 Mg on cation sites, in a cell of 48 formula units, stress-free", "what_changes": "the host", "about": "These values are gathered from the members' own records, and the series may have further members that aren't given here. A pair of members is compared in the methods that have both. The methods disagree on it if two put it in opposite orders, each by more than any stated margin, and it's otherwise too close to tell if one is within that margin. Signs are counted likewise. A percentage is null where the mean size is within the margin. Agreement between methods doesn't show that they're right.", "quantities": [{"quantity": "the wurtzite phase's static permittivity along c", "methods_and_checks": [{"for": ["ZnO"], "about": "DFT, for one domain at 0 K, from structures that the learned potential PET-MAD proposed. Each functional has its own relaxations. Against measurements, the static permittivity of stress-free cells in r²SCAN+rVV10 had errors of +12 to +18% (2 values) in ZnO and its alloys."}, {"for": ["BeO", "ZnS"], "about": "DFT, for one domain at 0 K, from structures that the learned potential PET-MAD proposed. Each functional has its own relaxations. This quantity wasn't checked against measurements in BeO or ZnS."}], "members": [{"member": "ZnO", "r²SCAN+rVV10": 8.22, "r²SCAN": 8.32, "PBEsol": 9.02, "LDA": 8.49, "HSE06": 8.06}, {"member": "BeO", "note": "No value in r²SCAN+rVV10. It had 1 of its 24 columns turn over."}, {"member": "ZnS", "r²SCAN+rVV10": 7.99, "r²SCAN": 8.08, "PBEsol": 8.55, "LDA": 8.37, "HSE06": 8.01}], "agreement": {"margin": 0.05, "all methods": {"on_each_member's_sign": {"agree": 2, "disagree": 0}, "on_each_pair's_order": {"agree": 0, "disagree": 0, "too_close_to_tell": 1}}, "r²SCAN against r²SCAN+rVV10": {"on_each_member's_sign": {"agree": 2, "disagree": 0}, "on_each_pair's_order": {"agree": 1, "disagree": 0}, "mean_difference": 0.095, "mean_absolute_difference_as_percent_of_the_mean_size": 1.2, "mean_absolute_difference_in_changes_between_members_as_percent_of_their_mean_size": 4.3}, "PBEsol against r²SCAN+rVV10": {"on_each_member's_sign": {"agree": 2, "disagree": 0}, "on_each_pair's_order": {"agree": 1, "disagree": 0}, "mean_difference": 0.68, "mean_absolute_difference_as_percent_of_the_mean_size": 8.4, "mean_absolute_difference_in_changes_between_members_as_percent_of_their_mean_size": 104.3}, "LDA against r²SCAN+rVV10": {"on_each_member's_sign": {"agree": 2, "disagree": 0}, "on_each_pair's_order": {"agree": 1, "disagree": 0}, "mean_difference": 0.325, "mean_absolute_difference_as_percent_of_the_mean_size": 4.0, "mean_absolute_difference_in_changes_between_members_as_percent_of_their_mean_size": 47.8}, "HSE06 against r²SCAN+rVV10": {"on_each_member's_sign": {"agree": 2, "disagree": 0}, "on_each_pair's_order": {"agree": 0, "disagree": 0, "too_close_to_tell": 1}, "mean_difference": -0.07, "mean_absolute_difference_as_percent_of_the_mean_size": 1.1, "mean_absolute_difference_in_changes_between_members_as_percent_of_their_mean_size": 78.3}}}, {"quantity": "the wurtzite phase's e33, in C/m²", "methods_and_checks": [{"for": ["ZnO"], "about": "DFT, for one domain at 0 K, from structures that the learned potential PET-MAD proposed. Each functional has its own relaxations. Against measurements, the constants e of stress-free cells in r²SCAN+rVV10 had errors of +9 to +43% (3 values) in ZnO and its alloys."}, {"for": ["BeO", "ZnS"], "about": "DFT, for one domain at 0 K, from structures that the learned potential PET-MAD proposed. Each functional has its own relaxations. This quantity wasn't checked against measurements in BeO or ZnS."}], "members": [{"member": "ZnO", "r²SCAN+rVV10": 1.45, "r²SCAN": 1.39, "PBEsol": 1.38, "LDA": 1.45, "HSE06": 1.31}, {"member": "BeO", "note": "No value in r²SCAN+rVV10. It had 1 of its 24 columns turn over."}, {"member": "ZnS", "r²SCAN+rVV10": 0.37, "r²SCAN": 0.33, "PBEsol": 0.36, "LDA": 0.38, "HSE06": 0.32}], "agreement": {"margin": 0.015, "all methods": {"on_each_member's_sign": {"agree": 2, "disagree": 0}, "on_each_pair's_order": {"agree": 1, "disagree": 0}}, "r²SCAN against r²SCAN+rVV10": {"on_each_member's_sign": {"agree": 2, "disagree": 0}, "on_each_pair's_order": {"agree": 1, "disagree": 0}, "mean_difference": -0.05, "mean_absolute_difference_as_percent_of_the_mean_size": 5.5, "mean_absolute_difference_in_changes_between_members_as_percent_of_their_mean_size": 1.9}, "PBEsol against r²SCAN+rVV10": {"on_each_member's_sign": {"agree": 2, "disagree": 0}, "on_each_pair's_order": {"agree": 1, "disagree": 0}, "mean_difference": -0.04, "mean_absolute_difference_as_percent_of_the_mean_size": 4.4, "mean_absolute_difference_in_changes_between_members_as_percent_of_their_mean_size": 5.6}, "LDA against r²SCAN+rVV10": {"on_each_member's_sign": {"agree": 2, "disagree": 0}, "on_each_pair's_order": {"agree": 1, "disagree": 0}, "mean_difference": 0.005, "mean_absolute_difference_as_percent_of_the_mean_size": 0.5, "mean_absolute_difference_in_changes_between_members_as_percent_of_their_mean_size": 0.9}, "HSE06 against r²SCAN+rVV10": {"on_each_member's_sign": {"agree": 2, "disagree": 0}, "on_each_pair's_order": {"agree": 1, "disagree": 0}, "mean_difference": -0.095, "mean_absolute_difference_as_percent_of_the_mean_size": 10.4, "mean_absolute_difference_in_changes_between_members_as_percent_of_their_mean_size": 8.3}}}, {"quantity": "the wurtzite phase's d33 with its plane clamped, in pm/V", "methods_and_checks": [{"for": ["ZnO"], "about": "DFT, for one domain at 0 K, from structures that the learned potential PET-MAD proposed. Each functional has its own relaxations. Against measurements, the constants d of stress-free cells in r²SCAN+rVV10 had errors of +71 to +122% (2 values) in ZnO and its alloys."}, {"for": ["BeO", "ZnS"], "about": "DFT, for one domain at 0 K, from structures that the learned potential PET-MAD proposed. Each functional has its own relaxations. This quantity wasn't checked against measurements in BeO or ZnS."}], "members": [{"member": "ZnO", "r²SCAN+rVV10": 7.35, "r²SCAN": 7.04, "PBEsol": 7.26, "LDA": 7.02, "HSE06": 6.65}, {"member": "BeO", "note": "No value in r²SCAN+rVV10. It had 1 of its 24 columns turn over."}, {"member": "ZnS", "r²SCAN+rVV10": 2.91, "r²SCAN": 2.63, "PBEsol": 2.97, "LDA": 2.93, "HSE06": 2.67}], "agreement": {"margin": 0.05, "all methods": {"on_each_member's_sign": {"agree": 2, "disagree": 0}, "on_each_pair's_order": {"agree": 1, "disagree": 0}}, "r²SCAN against r²SCAN+rVV10": {"on_each_member's_sign": {"agree": 2, "disagree": 0}, "on_each_pair's_order": {"agree": 1, "disagree": 0}, "mean_difference": -0.295, "mean_absolute_difference_as_percent_of_the_mean_size": 5.8, "mean_absolute_difference_in_changes_between_members_as_percent_of_their_mean_size": 0.7}, "PBEsol against r²SCAN+rVV10": {"on_each_member's_sign": {"agree": 2, "disagree": 0}, "on_each_pair's_order": {"agree": 1, "disagree": 0}, "mean_difference": -0.015, "mean_absolute_difference_as_percent_of_the_mean_size": 1.5, "mean_absolute_difference_in_changes_between_members_as_percent_of_their_mean_size": 3.4}, "LDA against r²SCAN+rVV10": {"on_each_member's_sign": {"agree": 2, "disagree": 0}, "on_each_pair's_order": {"agree": 1, "disagree": 0}, "mean_difference": -0.155, "mean_absolute_difference_as_percent_of_the_mean_size": 3.4, "mean_absolute_difference_in_changes_between_members_as_percent_of_their_mean_size": 7.9}, "HSE06 against r²SCAN+rVV10": {"on_each_member's_sign": {"agree": 2, "disagree": 0}, "on_each_pair's_order": {"agree": 1, "disagree": 0}, "mean_difference": -0.47, "mean_absolute_difference_as_percent_of_the_mean_size": 9.2, "mean_absolute_difference_in_changes_between_members_as_percent_of_their_mean_size": 10.4}}}, {"quantity": "the wurtzite phase's thickness coupling kt², in %", "methods_and_checks": [{"for": ["ZnO"], "about": "DFT, for one domain at 0 K, from structures that the learned potential PET-MAD proposed. Each functional has its own relaxations. This quantity wasn't checked against measurements in ZnO."}, {"for": ["BeO", "ZnS"], "about": "DFT, for one domain at 0 K, from structures that the learned potential PET-MAD proposed. Each functional has its own relaxations. This quantity wasn't checked against measurements in BeO or ZnS."}], "members": [{"member": "ZnO", "r²SCAN+rVV10": 12.8, "r²SCAN": 11.7, "PBEsol": 11.2, "LDA": 11.9, "HSE06": 10.9}, {"member": "BeO", "note": "No value in r²SCAN+rVV10. It had 1 of its 24 columns turn over."}, {"member": "ZnS", "r²SCAN+rVV10": 1.5, "r²SCAN": 1.2, "PBEsol": 1.4, "LDA": 1.5, "HSE06": 1.2}], "agreement": {"margin": 0.15, "all methods": {"on_each_member's_sign": {"agree": 2, "disagree": 0}, "on_each_pair's_order": {"agree": 1, "disagree": 0}}, "r²SCAN against r²SCAN+rVV10": {"on_each_member's_sign": {"agree": 2, "disagree": 0}, "on_each_pair's_order": {"agree": 1, "disagree": 0}, "mean_difference": -0.7, "mean_absolute_difference_as_percent_of_the_mean_size": 9.8, "mean_absolute_difference_in_changes_between_members_as_percent_of_their_mean_size": 7.1}, "PBEsol against r²SCAN+rVV10": {"on_each_member's_sign": {"agree": 2, "disagree": 0}, "on_each_pair's_order": {"agree": 1, "disagree": 0}, "mean_difference": -0.85, "mean_absolute_difference_as_percent_of_the_mean_size": 11.9, "mean_absolute_difference_in_changes_between_members_as_percent_of_their_mean_size": 13.3}, "LDA against r²SCAN+rVV10": {"on_each_member's_sign": {"agree": 2, "disagree": 0}, "on_each_pair's_order": {"agree": 1, "disagree": 0}, "mean_difference": -0.45, "mean_absolute_difference_as_percent_of_the_mean_size": 6.3, "mean_absolute_difference_in_changes_between_members_as_percent_of_their_mean_size": 8.0}, "HSE06 against r²SCAN+rVV10": {"on_each_member's_sign": {"agree": 2, "disagree": 0}, "on_each_pair's_order": {"agree": 1, "disagree": 0}, "mean_difference": -1.1, "mean_absolute_difference_as_percent_of_the_mean_size": 15.4, "mean_absolute_difference_in_changes_between_members_as_percent_of_their_mean_size": 14.2}}}, {"quantity": "the wurtzite phase's C33, in GPa", "methods_and_checks": [{"for": ["ZnO"], "about": "DFT, for one domain at 0 K, from structures that the learned potential PET-MAD proposed. Each functional has its own relaxations. Against measurements, the stiffness of stress-free cells in r²SCAN+rVV10 had errors of −19 to +14% (5 values) in ZnO and its alloys."}, {"for": ["BeO", "ZnS"], "about": "DFT, for one domain at 0 K, from structures that the learned potential PET-MAD proposed. Each functional has its own relaxations. This quantity wasn't checked against measurements in BeO or ZnS."}], "members": [{"member": "ZnO", "r²SCAN+rVV10": 197.0, "r²SCAN": 197.0, "PBEsol": 190.0, "LDA": 206.0, "HSE06": 198.0}, {"member": "BeO", "note": "No value in r²SCAN+rVV10. It had 1 of its 24 columns turn over."}, {"member": "ZnS", "r²SCAN+rVV10": 128.0, "r²SCAN": 126.0, "PBEsol": 121.0, "LDA": 131.0, "HSE06": 121.0}], "agreement": {"margin": 1.5, "all methods": {"on_each_member's_sign": {"agree": 2, "disagree": 0}, "on_each_pair's_order": {"agree": 1, "disagree": 0}}, "r²SCAN against r²SCAN+rVV10": {"on_each_member's_sign": {"agree": 2, "disagree": 0}, "on_each_pair's_order": {"agree": 1, "disagree": 0}, "mean_difference": -1.0, "mean_absolute_difference_as_percent_of_the_mean_size": 0.6, "mean_absolute_difference_in_changes_between_members_as_percent_of_their_mean_size": 2.9}, "PBEsol against r²SCAN+rVV10": {"on_each_member's_sign": {"agree": 2, "disagree": 0}, "on_each_pair's_order": {"agree": 1, "disagree": 0}, "mean_difference": -7.0, "mean_absolute_difference_as_percent_of_the_mean_size": 4.3, "mean_absolute_difference_in_changes_between_members_as_percent_of_their_mean_size": 0.0}, "LDA against r²SCAN+rVV10": {"on_each_member's_sign": {"agree": 2, "disagree": 0}, "on_each_pair's_order": {"agree": 1, "disagree": 0}, "mean_difference": 6.0, "mean_absolute_difference_as_percent_of_the_mean_size": 3.7, "mean_absolute_difference_in_changes_between_members_as_percent_of_their_mean_size": 8.7}, "HSE06 against r²SCAN+rVV10": {"on_each_member's_sign": {"agree": 2, "disagree": 0}, "on_each_pair's_order": {"agree": 1, "disagree": 0}, "mean_difference": -3.0, "mean_absolute_difference_as_percent_of_the_mean_size": 2.5, "mean_absolute_difference_in_changes_between_members_as_percent_of_their_mean_size": 11.6}}}]}